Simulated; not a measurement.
{"formula": "La2FeAlO6", "space_group": "R-3", "property": "electric field gradients and quadrupole couplings", "method": {"name": "r²SCAN+U (U = 2.5 eV on Fe)", "program": "dft", "known_error": "In our tests on 74 crystals, none a known magnet or with a U, 83 quadrupole couplings lay typically 10% from the measured ones, but small ones can be far off, and in four salts with nearly degenerate d orbitals Fe's Mössbauer splittings were mostly 1.6 to 3 times too large."}, "notes": ["The gradients are for atoms at rest. Vzz is the tensor's principal value of largest size. A coupling is the size of eQVzz/h, for the isotope's tabulated quadrupole moment Q (Stone, IAEA, INDC(NDS)-0833, 2021).", "The gradients are those of the magnetic state, whose order, uneven filling of the orbitals or slight distortion can give a site a gradient or an asymmetry that the structure's symmetry forbids. Where it makes a site's atoms differ, the largest is given. An NQR line leaves out the hyperfine field of that order, which would split it.", "The remaining notes are on the crystal's structure and ground state.", "In our tests on oxides, the gap in r²SCAN with a U missed measured ones by 0.5 eV on average, and was about as often too wide as too narrow.", "r²SCAN+U can choose the wrong magnetic order, or give one to a crystal that really has none."], "structure": {"cell": {"a": 5.491, "c": 13.294}, "sites": [["La", "6c", 0, 0, 0.2504], ["Fe", "3a", 0, 0, 0], ["Al", "3b", 0, 0, 0.5], ["O", "18f", 0.01, 0.4496, 0.2481]], "relaxed_in": "r²SCAN+U (U = 2.5 eV on Fe)", "starting_structure": "a calculated one, made by putting other elements into a structure from the Materials Project or the Crystallography Open Database and relaxing it with the learned potential PET-OMat"}, "values": {"sites": {"La": {"Vzz_1e21_V_per_m2": 7.1, "asymmetry": 0.0, "isotope": "139La", "quadrupole_coupling_size_MHz": 35.4, "highest_NQR_line_MHz": 7.58}, "Fe": {"Vzz_1e21_V_per_m2": 0.76, "asymmetry": 0.02}, "Al": {"Vzz_1e21_V_per_m2": 0.161, "asymmetry": 0.01, "Vzz_axis": "along c", "isotope": "27Al", "quadrupole_coupling_size_MHz": 0.571, "highest_NQR_line_MHz": 0.171}, "O": {"Vzz_1e21_V_per_m2": 2.57, "asymmetry": 0.46, "isotope": "17O", "quadrupole_coupling_size_MHz": 1.59, "highest_NQR_line_MHz": 0.459}}}, "ground_state": {"method": "r²SCAN+U", "program": "dft", "energy_above_hull_meV_per_atom": 21, "magnetic_order": "antiferromagnetic"}, "notes_on_the_results": {"notes": ["By Löwdin's projections, Al's p orbital along the axis of Vzz holds 0.47 electrons, and the two across it 0.46 each on average. These counts move charge from anions to cations, so they compare only between sites with like neighbours, and to about 0.03 electron. In our tests an imbalance of under 0.2 electron followed the gradient poorly."]}, "run_times": {"this_property": ["r²SCAN+U single point with electric field gradients (20 atoms, 200 k-points, spin-polarised): 42 s on 16 vCPUs (AMD EPYC).", "r²SCAN+U single point (20 atoms, 200 k-points, spin-polarised): 66 s on 16 vCPUs (AMD EPYC).", "Together these used 29 vCPU-minutes."]}}